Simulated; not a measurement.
{"property": "segregation of a dopant, solute or vacancy to a planar fault", "host": "Re", "host_structure": "hcp", "fault": "I2 stacking fault on (0 0 0 1)", "guest": "Ni on a site of Re", "series": ["Guests on sites of Re at the I2 stacking fault on (0 0 0 1) in hcp Re"], "definition": "A segregation energy is that of the cell with the guest at a site, less that with it at the reference, 12.3 Å from the fault's middle. A negative one means that the fault binds the guest.", "method": "r²SCAN, with plane waves and PAW, in a fixed periodic cell of 144 sites, in which the faults lie 27 Å apart and the guest 9.6 Å from its images. The learned potential PET-MAD, which knows no charge, relaxed 15 starts, with the guest or its neighbours pushed off each site. r²SCAN relaxed every atom, from each ideal site, keeping each start's symmetry. The plane waves faded out smoothly about a cutoff of 480 eV, with Gaussian smearing of 0.2 eV, and energies are taken to zero width. It was relaxed on 4×4×1 k-points, and its energy is on 7×7×2. The DFT code's search for lower electronic states ran on each final structure, on the coarser mesh, and included magnetic ones. PBEsol and RPBE repeated the main sites as single points on r²SCAN's structures, at 360 and 360 eV. The structures were scaled by 0.997 for PBEsol and 1.009 for RPBE, which brings the pure host to that functional's own volume. There is no spin–orbit coupling, and no vibration or temperature. Neighbours are listed out to 3.34 Å, or to 1.22 times the nearest one's distance if that is more.", "known_errors": "No segregation energy has been checked directly. The changes that they imply in an intrinsic fault's energy missed their check against four measured alloys of Cu and Ag, with 5 to 10% of solute: all fell, as measured, but the median error was 75% (8 mJ/m²), and the three of Cu fell too far. Wider or longer cells, or denser k-meshes, moved the energies of ten substitutional solutes in nonmagnetic elemental metals by 0.005 eV (5%) on average, and at most by 0.02. Larger cells weren't tried in compounds. A search with three times the starts and no symmetry changed one of 13 cases drawn at random, none of them an interstitial, by over 0.01 eV. That was Ni in TiN, by 0.06, which can leave its site in several directions. A metal's expansion is an estimate, corrected by the finer mesh's stress and a guessed stiffness, and can differ by 0.05 Å from its relaxed structure's.", "segregation_energy_on_the_site_nearest_the_fault's_middle_eV": {"r2SCAN": 0.155, "PBEsol": 0.165, "RPBE": 0.148}, "agreement": "The methods agree on the sign. They span 0.017, or 11% of their mean size.", "lowest_site_near_the_fault": {"height_ang": -5.58, "segregation_energy_eV": {"r2SCAN": 0.021, "PBEsol": 0.02, "RPBE": 0.017}}, "sites": [{"height_ang": -1.11, "segregation_energy_eV": {"r2SCAN": 0.155, "PBEsol": 0.165, "RPBE": 0.148}, "r2SCAN": {"without_the_guest": {"stacking": "cubic", "neighbours_ang": "3 Re at 2.731, 9 Re at 2.759", "bader_charge_e": -0.03}, "neighbours_ang": "3 Re at 2.699, 3 Re at 2.714, 6 Re at 2.730", "move_off_the_site_ang": 0.01, "bader_charge_e": -0.16, "segregation_on_the_coarser_mesh_eV": 0.16}}, {"height_ang": -3.36, "segregation_energy_eV": {"r2SCAN": 0.087, "PBEsol": 0.094, "RPBE": 0.079}, "r2SCAN": {"without_the_guest": {"stacking": "hexagonal", "neighbours_ang": "3 Re at 2.728, 9 Re at 2.759", "bader_charge_e": 0.03}, "neighbours_ang": "3 Re at 2.693, 3 Re at 2.707, 6 Re at 2.738", "move_off_the_site_ang": 0.02, "bader_charge_e": -0.17, "segregation_on_the_coarser_mesh_eV": 0.1}}, {"height_ang": -5.58, "segregation_energy_eV": {"r2SCAN": 0.021, "PBEsol": 0.02, "RPBE": 0.017}, "r2SCAN": {"without_the_guest": {"stacking": "hexagonal", "neighbours_ang": "3 Re at 2.728, 3 Re at 2.749, 6 Re at 2.759", "bader_charge_e": 0.0}, "neighbours_ang": "3 Re at 2.693, 1 Re at 2.707, 2 Re at 2.712, 6 Re at 2.733", "move_off_the_site_ang": 0.0, "bader_charge_e": -0.19, "segregation_on_the_coarser_mesh_eV": 0.028}}, {"height_ang": -10.04, "segregation_energy_eV": {"r2SCAN": 0.013}, "r2SCAN": {"without_the_guest": {"stacking": "hexagonal", "neighbours_ang": "3 Re at 2.735, 3 Re at 2.747, 6 Re at 2.759", "bader_charge_e": 0.0}, "neighbours_ang": "2 Re at 2.696, 4 Re at 2.701, 6 Re at 2.732", "move_off_the_site_ang": 0.0, "bader_charge_e": -0.19, "segregation_on_the_coarser_mesh_eV": 0.019}}, {"height_ang": -12.28, "role": "the reference", "stands_at_eV": 0.0, "r2SCAN": {"without_the_guest": {"stacking": "hexagonal", "neighbours_ang": "3 Re at 2.735, 3 Re at 2.747, 6 Re at 2.759", "bader_charge_e": 0.0}, "neighbours_ang": "2 Re at 2.694, 4 Re at 2.701, 6 Re at 2.732", "move_off_the_site_ang": 0.01, "bader_charge_e": -0.19}}], "change_in_the_fault's_energy_for_each_percent_of_those_sites_mJ_per_m2": {"about": "It's an estimate for dilute guests spread at random, with no segregation. One part sums the energies on the 6 atomic planes of Re nearest the fault, and is uncertain by about 1.9, from the reference alone. The other is from the clean fault's energies in the DFT code under biaxial strains of ±2%, as each per cent changes the lattice by −0.085%, taken as alike along all axes.", "r2SCAN": 13.1, "its_parts": {"from_the_sites": 12.8, "from_the_lattice": 0.3}}, "relaxation_volume_at_the_reference_from_the_cell's_pressure_r2SCAN_ang3": -3.7, "clean_fault_r2SCAN": {"energy_mJ_per_m2": 201, "expansion_along_the_normal_ang": 0.01, "volume_for_each_site_ang3": 14.71}, "perfect_crystal_r2SCAN": {"space_group": "P6_3/mmc (194)", "unstrained_cell_to_which_the_indices_refer": {"a_ang": 2.759, "b_ang": 2.759, "c_ang": 4.461, "alpha": 90.0, "beta": 90.0, "gamma": 120.0}, "bulk_modulus_at_fixed_shape_and_sites_GPa": 387}, "structures_r2SCAN": {"about": "The atoms are those nearest the guest, in Å from it, with z along the fault's normal.", "cell_ang": [[8.276, -4.778, 0.0], [0.0, 9.557, 0.0], [-1.379, -0.796, 26.776]], "at_a_height_of_-1.11_ang": ["Ni 0.000 0.000 0.000", "Re 0.001 -1.570 2.194", "Re -1.359 0.786 2.194", "Re 1.362 0.786 2.195", "Re -1.355 -0.782 -2.215", "Re 0.004 1.568 -2.216", "Re 1.360 -0.781 -2.216", "Re 1.367 -2.361 -0.010", "Re -1.361 2.365 -0.010", "Re 1.362 2.366 -0.011", "Re 2.730 -0.004 -0.011", "Re -1.370 -2.362 -0.012", "Re -2.730 -0.005 -0.012", "Re -2.769 -1.599 2.224", "Re 2.771 -1.598 2.224", "Re 0.002 3.199 2.224", "Re 0.003 -3.205 -2.238", "Re -2.774 1.605 -2.238", "Re 2.781 1.605 -2.239", "Re -0.002 -0.001 -4.518", "Re -1.382 -0.798 4.456", "Re -0.003 1.593 4.466", "Re 1.378 -0.799 4.466", "Re -1.383 -3.975 2.222", "Re 1.383 -3.975 2.222", "Re -4.134 0.790 2.222", "Re -2.751 3.185 2.222", "Re -1.375 3.981 -2.236", "Re 2.760 -3.181 -2.236", "Re 4.137 -0.795 -2.236"], "at_the_reference": ["Ni 0.000 0.000 0.000", "Re 1.353 0.781 -2.195", "Re 1.356 0.783 2.193", "Re -0.006 -1.575 2.194", "Re -0.006 -1.574 -2.195", "Re -1.367 0.783 2.194", "Re -1.366 0.781 -2.195", "Re 1.346 -2.376 -0.007", "Re -1.385 2.353 -0.007", "Re 1.388 2.354 -0.007", "Re 2.733 0.025 -0.007", "Re -1.345 -2.379 -0.007", "Re -2.733 0.025 -0.007", "Re 2.765 -1.602 2.234", "Re -0.005 3.196 2.234", "Re 2.766 -1.603 -2.237", "Re -0.006 3.197 -2.237", "Re -2.777 -1.603 2.234", "Re -2.779 -1.605 -2.237", "Re -0.001 -0.001 4.494", "Re -0.001 -0.001 -4.522", "Re 2.747 3.179 -2.224", "Re 4.126 0.789 -2.224", "Re 1.375 -3.977 2.222", "Re -2.757 3.179 2.222", "Re 1.372 -3.978 -2.225", "Re -2.759 3.177 -2.225", "Re -1.385 -3.977 2.223", "Re -4.137 0.790 2.223", "Re -4.128 -2.384 0.000"]}, "run_times": ["r²SCAN relaxation of the perfect crystal, in the DFT code (2 atoms): 23 s on 8 vCPUs (AMD EPYC).", "r²SCAN relaxation of a fault, with single points of it and of the perfect crystal, in the DFT code (12 atoms): 305 s on 16 vCPUs (AMD EPYC).", "a search of a guest's sites and forms on the learned potential PET-MAD (144 atoms): 63 s on 16 vCPUs (AMD EPYC).", "r²SCAN runs of the wide cell without a guest, in the DFT code, 2 runs (144 atoms): 183 to 672 s each on 16 vCPUs (AMD EPYC, Intel Xeon 6975P-C).", "r²SCAN relaxation and single point of a guest at one site, in the DFT code, 5 runs (144 atoms): 3,114 to 5,033 s each on 16 vCPUs (AMD EPYC, AMD EPYC 9755, Intel Xeon).", "PBEsol search for the perfect crystal's volume, in the DFT code (2 atoms): 11 s on 8 vCPUs (AMD EPYC).", "PBEsol single points on r²SCAN's structures, in the DFT code, 4 runs (144 atoms): 1,318 to 1,638 s each on 16 vCPUs (AMD EPYC 9755, Intel Xeon 6975P-C).", "RPBE search for the perfect crystal's volume, in the DFT code (2 atoms): 14 s on 8 vCPUs (AMD EPYC).", "RPBE single points on r²SCAN's structures, in the DFT code, 4 runs (144 atoms): 1,121 to 2,044 s each on 16 vCPUs (AMD EPYC 9755, Intel Xeon 6975P-C, Intel Xeon Platinum 8488C)."]}